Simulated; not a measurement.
{"formula": "Rb2CrCl3F", "space_group": "Immm", "property": "orbital make-up of the electronic states", "method": {"name": "r²SCAN+U+rVV10 (U = 1 eV on Cr), with Löwdin's projections of the states", "program": "our DFT code", "known_error": "In our tests on eleven compounds of Cr to Ni, VASP's U, which acts on other orbitals than our DFT code's, gave the d states 1 to 9 points more of the valence edge, in one made the lowest empty state another band's, and moved the d states' centre up by up to 0.4 eV and the anion's p down by up to 0.6 in the five where those were compared, while another choice of orbitals often changes a share by 10 to 60% of itself."}, "notes": ["Our DFT code projects the states on free atoms' orbitals, made orthogonal by Löwdin's method, and our own script averages over energy, so counts and shares are approximate.", "A shell's centre is the mean energy of the middle 80% of its filled states, over all its element's atoms, and its marks are the means around their 10% and 90% points. Its count includes its share of the bonds, so a formally empty shell has one too.", "What a shell has below the lowest energy that is counted, as in the 2s bands of N, O and F, is left out, so its count can be short.", "Energies are from the valence-band top, and states are counted down to −12 eV, or −17 for Rb 4p. A shell may have gaps between its marks, so its centre is a mean and needn't be a level. Weight in a distant band can pull a mark far out, and the centre too.", "The U lowers the filled states of the shell that it acts on and raises the empty ones, so these figures depend on its size.", "The shares of the highest filled and the lowest empty state are means over any states that are degenerate with them. Those within 0.3 eV can differ, since a flatter band nearby can outweigh that state.", "The rest of the states lies in shells that aren't named, such as most elements' outer s, or in no orbital, as between the atoms. Most metals' empty p shells aren't projected on, so their neighbours' counts and shares take in part of that weight.", "These states are calculated without spin–orbit coupling, which would split Rb 4p.", "The remaining notes are on the crystal's structure and ground state.", "In our tests on five chlorides and bromides, the gap in r²SCAN with a U was up to 1.5 eV too narrow. We have tested no fluoride, whose gap may be several eV too narrow.", "r²SCAN+U+rVV10 can choose the wrong magnetic order, or give one to a crystal that really has none."], "caution": "The crystal's structure or ground state is in some doubt; see the notes after the results.", "values": {"filled_shells": {"Rb 4p": {"electrons_per_atom": 6.0, "centre_eV": -11.28, "lower_mark_eV": -11.5, "upper_mark_eV": -11.2}, "Cr 3d": {"electrons_per_atom": 4.4, "centre_eV": -2.32, "lower_mark_eV": -5.6, "upper_mark_eV": -0.7}, "Cl 3p": {"electrons_per_atom": 5.7, "centre_eV": -3.92, "lower_mark_eV": -5.1, "upper_mark_eV": -3.3}, "F 2p": {"electrons_per_atom": 5.7, "centre_eV": -6.16, "lower_mark_eV": -7.5, "upper_mark_eV": -4.3}}, "shares_within_0.3_eV_of_the_valence_band_top_percent": {"Cr 3d": 65, "Cl 3p": 30, "the rest": 4}, "shares_within_0.3_eV_of_the_conduction_band_bottom_percent": {"Cr 3d": 77, "Cl 3p": 8, "F 2p": 5, "the rest": 10}, "shares_of_the_highest_filled_state_percent": {"Cr 3d": 64, "Cl 3p": 31, "the rest": 4}, "shares_of_the_lowest_empty_state_percent": {"Cr 3d": 77, "Cl 3p": 8, "F 2p": 3, "the rest": 12}}, "structure": {"cell": {"a": 4.012, "b": 5.201, "c": 16.649}, "sites": [["Rb", "4i", 0, 0, 0.3509], ["Cr", "2a", 0, 0, 0], ["Cl", "2d", 0.5, 0, 0.5], ["Cl", "4i", 0, 0, 0.155], ["F", "2b", 0, 0.5, 0.5]], "relaxed_in": "r²SCAN+U+rVV10 (U = 1 eV on Cr)", "starting_structure": "a calculated one from the Alexandria database"}, "ground_state": {"method": "r²SCAN+U+rVV10", "program": "our DFT code", "energy_above_hull_meV_per_atom": 19, "magnetic_order": "antiferromagnetic"}, "notes_on_the_results": {"notes": ["The highest energy at which Rb 4p holds most of the states is −11.10 eV, and the next band begins 3.20 eV above that.", "The remaining notes are on the crystal's structure and ground state.", "The lowest calculated mixture of competing phases rests on the fitted energy of Cr, with which that metal's compounds are usually off by 0.1 eV for each of its atoms, and seldom by over 0.3. Alloys and other metal-rich compounds of Cr are left out in r²SCAN+U+rVV10, and one of them might lower the mixture.", "The electrons with a U may settle in several states, and this is the lowest that a search found in this cell."]}, "run_times": {"this_property": ["Our DFT code, r²SCAN+U+rVV10 single point with density of states (14 atoms, 100 k-points, 847-point k-mesh for the density of states, spin-polarised): 29 s on 16 vCPUs (AMD EPYC)."]}}